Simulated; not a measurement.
{"step": "Ru(acac)3* → Ru(CH3C(O)CHC(CH2)O)(acac)2* + H*", "covered_by": "NH*, 9 in the cell, or 5.7 a nm²", "abbreviations": {"acac": "acetylacetonate, C5H7O2"}, "face": "Ru(0001)", "about": "Part of a network of reactions for the thermal atomic layer deposition of Ru on itself. The slab was cut from the crystal at rev-vdW-DF2's lattice (a = 2.711, c = 4.276 Å), and is 6.4 Å thick, with its lowest 50% of atoms held. In rev-vdW-DF2's tests of this slab with Cl, CO and an adatom, a finer k-mesh than the energies' moved an energy of adsorption by up to 0.01 eV (0.5%), a wider cell (where the site was the same) by 0.01 eV (0.6%), and more held layers by 0.07 eV (3.3%), where the percentages are of those energies' mean size.", "method": "Plane-wave PAW DFT in our DFT code. rev-vdW-DF2 made the structures and vibrations, from starts that learned potentials proposed, and r²SCAN+rVV10, optB88-vdW and RPBE are single points on those structures. optB88-vdW is close kin to rev-vdW-DF2, so their agreement shows little. RPBE has no dispersion, so it binds large fragments too weakly, to the slab and to each other. A star marks what is adsorbed. Energies are electronic, with no zero-point energy unless they say so. PET-MAD ran with D3 dispersion. The slab is Ru100, with its lowest 50 atoms held, in a cell of 1.59 nm² by 27.5 Å, with a dipole correction. Its k-mesh is 2×2 shifted for structures and 3×3 shifted for energies, which are extrapolated from a Gaussian smearing of 0.2 eV. Each energy had a search for lower electronic states. rev-vdW-DF2's also tested for a magnet, and the other methods have spin only where it found one. In a bond or a structure the slab's atoms are marked (s) and the layer's (l), and z is from the slab's highest atom under the layer alone. Atoms count as bonded within 1.22 times the sum of their covalent radii plus 0.1 Å, and hollows of different stacking aren't told apart. Wavenumbers are with the slab held still, so by the reduced mass the stretch of a bond to one of its atoms is too low, by up to about half where that atom is much the lighter. The layer is held still too, so the stretch of a heavy atom's bond to one of its light atoms can be several times too low. The layer's copies are spectators, and whatever the equation names is added to them. Every structure has that same count, which stay whole on the slab but are arranged anew, and its energy is taken against the layer alone, as its own search arranged it, which needn't be the lowest way. What is added can squeeze the spectators into the rest of a small cell, which can cost more than on a wide face at this coverage. Only a metal atom that is added, bare or in a complex, may bond to spectators, and not if one of its ligands is their like. Any other bond to one counts as another species, and so as another step. Whether such a layer would form, or last at a process's temperature, isn't tested here. Each reactant and product is at its lowest found, in a cell of its own with the whole layer. But Ru(acac)3* was sought by landing the free molecule, so a lower form may lie behind a barrier. A path may pass through such a form, and the values still count from the given one.", "the_layer_alone_in_rev-vdW-DF2": {"copies_by_their_bonds": {"N to 3 Ru": 9}}, "search": "The learned potential PET-MAD began 18 scans and 40 guesses with the bonds half made, tried tops in 80 further arrangements of the spectators, and refined the lowest. DFT tried 3 of its lowest paths, and a lower one may exist. Moves between sites, of the spectators too, are taken to be faster than the step.", "known_errors": ["Against 15 barriers of small molecules on Ru, Rh, Ir and NiAl, derived from measurements (three are those of functionals that match molecular beams, one of them RPBE), the mean absolute error was 0.41 eV (46% of the mean size) in rev-vdW-DF2, 0.50 (55%) in r²SCAN+rVV10, 0.35 (39%) in optB88-vdW and 0.16 (18%) in RPBE. On average rev-vdW-DF2 put the 7 from the gas 0.56 eV (77%) too low, the 5 splittings on the surface 0.29 eV (31%) too low and the 3 recombinations 0.28 eV (22%) too high. In rev-vdW-DF2, 29 differences between them of over 0.2 eV (0.87 on average) were 58% off, and 86% had the right sign. So rev-vdW-DF2 missed our pass mark (0.2 eV and 25%, with differences under 50% off and 85% right in sign). RPBE met it. Trends between faces are barely tested. No measured case had a halogen, a precursor or a large ligand, or was on Mo or a silicide.", "In all 26 whole reactions that were checked against tabulated enthalpies (of metal halides, carbonyls and RuO₄), all four methods put the way from the gaseous precursor to the film too far uphill, by a mean 1.6 to 1.9 eV a molecule (47% to 57% of the mean size). Their spread doesn't show this error, and how it's shared among the steps is unknown.", "That check is of clean faces. Among spectators only two values were checked, water's binding among O on Ru and CO's barrier to burning among O on Rh (with 0.44 of a layer, against the measured 0.5), and the mean absolute error was 0.18 eV (20% of the mean size) in rev-vdW-DF2, 0.33 (37%) in r²SCAN+rVV10, 0.18 (21%) in optB88-vdW and 0.27 (30%) in RPBE. These are too few for a pass.", "A lower arrangement may exist. A fragment that is no step's reactant has seldom had such a start.", "Of 161 random states and tops on covered faces, a search twice as long from another seed found one lower by over 0.1 eV for 29 (18%), by 1.12 eV at most, and only a higher one for 25. It found one for 1 of the 2 that had none.", "In 14 random cases with no spin in the narrower cells, VASP's r²SCAN+rVV10 gave the saddles' heights over their two ends within 0.008 eV of this program's on average (1.0% of their mean size), and 0.04 eV at worst."], "outcome": "The top is a saddle that was converged on DFT's forces, with a negative curvature along its mode. DFT relaxations from its two sides gave the structures before and after it. Those could stop at 0.05 eV/Å, so either may be a shelf and no true minimum.", "top_above_the_reactants_eV": {"covered": {"rev-vdW-DF2": 0.16, "r²SCAN+rVV10": 0.14, "optB88-vdW": 0.26, "RPBE": 0.23, "range": "0.12 eV, 61% of their mean size (0.12 eV without RPBE)"}, "clean": {"rev-vdW-DF2": 0.24, "r²SCAN+rVV10": 0.13, "optB88-vdW": 0.34, "RPBE": 0.28}}, "top_above_the_free_molecule_eV": {"covered": {"rev-vdW-DF2": -1.96, "r²SCAN+rVV10": -2.56, "optB88-vdW": -1.82, "RPBE": 2.72, "range": "5.28 eV, 233% of their mean size (0.74 eV without RPBE)", "signs": "differ, but only by RPBE's"}, "clean": {"rev-vdW-DF2": -3.06, "r²SCAN+rVV10": -3.75, "optB88-vdW": -2.89, "RPBE": 1.29}}, "rise_of_the_top_from_the_clean_face_eV": {"rev-vdW-DF2": 1.1, "r²SCAN+rVV10": 1.19, "optB88-vdW": 1.07, "RPBE": 1.43, "range": "0.36 eV, 30% of their mean size (0.12 eV without RPBE)", "signs": "agree"}, "rates": {"about": "By transition-state theory, at kT/h over the highest in free energy of the top and the two sides, with no tunnelling, diffusion or count of equivalent paths. Where two fragments meet, a constant is per site, and is to be multiplied by both coverages. The adsorbate's atoms vibrate harmonically on a rigid slab, with imaginary modes and those under 50 cm⁻¹ raised to that, which understates the entropy of what is loosely bound. They leave out the layer's own vibrations and the entropy of its arrangements. The products apart have no energy here, so no rise to them is counted.", "°C": [200, 300, 400], "forward": {"rev-vdW-DF2_zero_point_change_to_the_top_eV": -0.12, "rev-vdW-DF2_prefactor_over_the_top_at_300_°C_per_s": "1.4e+12", "log10_rate_constant_per_s": {"rev-vdW-DF2": [11.7, 11.8, 11.9], "r²SCAN+rVV10": [11.9, 11.9, 12.0], "optB88-vdW": [10.6, 10.9, 11.1], "RPBE": [11.0, 11.2, 11.4], "range": [1.3, 1.0, 0.9], "range_without_RPBE": [1.3, 1.0, 0.9]}}, "from_the_gas": {"about": "Of an ideal gas that is trapped at every collision, and then either leaves or takes this step, on 15 sites a nm². It assumes a free way to where the path begins, which may be a ready hole in the layer, so the real chance may be orders of magnitude lower.", "collisions_per_site_and_s_at_10_Pa": [4000.0, 3700.0, 3400.0], "log10_chance_per_collision_if_the_way_in_is_free": {"rev-vdW-DF2": [0.0, 0.0, 0.0], "r²SCAN+rVV10": [0.0, 0.0, 0.0], "optB88-vdW": [0.0, 0.0, 0.0], "RPBE": [-37.4, -32.7, -29.3], "range": [37.4, 32.7, 29.3], "range_without_RPBE": [0.0, 0.0, 0.0]}}}, "in_rev-vdW-DF2": {"apart": {"Ru(acac)3*": "C to 1 Ru (×4); O to 1 Ru (×3)"}, "along_the_path": {"before": {"eV_against_the_top_on_the_structures_mesh": -0.16, "parting_C2–H4_Å": 1.11, "bonded": "C to 1 Ru (×4); O to 1 Ru (×3)"}, "top": {"eV_against_the_top_on_the_structures_mesh": 0.0, "parting_C2–H4_Å": 1.44, "bonded": "C to 1 Ru (×6); H to 1 Ru; O to 1 Ru (×3)"}, "after": {"eV_against_the_top_on_the_structures_mesh": -0.48, "parting_C2–H4_Å": 2.24, "bonded": "C to 1 Ru (×4); H to 3 Ru; O to 1 Ru (×3)"}}, "at_the_top": {"bonds_to_the_slab_Å": {"C2–Ru(s)": [2.29], "H4–Ru(s)": [1.72], "C6–Ru(s)": [2.46], "O7–Ru(s)": [2.11], "C8–Ru(s)": [2.17], "C10–Ru(s)": [2.52], "O15–Ru(s)": [2.15], "C34–Ru(s)": [2.2], "O35–Ru(s)": [2.03], "C36–Ru(s)": [2.25]}, "own_bonds_Å": {"C2–C6": 1.46, "Ru1–O7": 2.05, "C6–O7": 1.36, "C6–C8": 1.45, "C8–C10": 1.43, "C10–C11": 1.51, "Ru1–O15": 2.09, "C10–O15": 1.36, "C16–C20": 1.51, "Ru1–O21": 2.01, "C20–O21": 1.28, "C20–C22": 1.41, "C22–C24": 1.4, "C24–C25": 1.51, "Ru1–O29": 2.02, "C24–O29": 1.29, "C30–C34": 1.52, "Ru1–O35": 2.05, "C34–O35": 1.43, "C34–C36": 1.51, "C36–C38": 1.45, "C38–C39": 1.51, "Ru1–O43": 2.02, "C38–O43": 1.27}, "bader_charge_e": -1.35, "bader_charges_e": {"Ru1": 1.45, "C2": -0.1, "C6": 0.51, "O7": -1.05, "C8": -0.09, "C10": 0.52, "C11": -0.01, "O15": -1.05, "C16": 0.02, "C20": 0.74, "O21": -1.08, "C22": -0.07, "C24": 0.73, "C25": 0.02, "O29": -1.08, "C30": 0.03, "C34": 0.34, "O35": -0.98, "C36": -0.16, "C38": 0.77, "C39": -0.0, "O43": -1.07}, "work_function_eV": {"the_layer_alone": 3.68, "with_it": 3.35}, "wavenumbers_cm-1": "845i 27 46 50 66 74 77 85 94 99 118 130 135 139 170 176 189 194 206 214 221 228 241 242 248 251 256 262 286 295 308 314 324 342 376 381 416 419 427 445 449 471 482 518 528 533 542 594 602 612 616 640 665 670 688 761 773 776 785 841 866 880 892 920 924 931 965 976 986 992 999 1007 1010 1010 1012 1039 1056 1074 1102 1122 1171 1185 1211 1254 1262 1271 1309 1315 1334 1343 1346 1346 1355 1386 1400 1404 1405 1417 1418 1418 1419 1420 1425 1445 1450 1478 1501 1506 1695 2738 2847 2901 2904 2917 2933 2940 2971 2980 2984 2991 2994 3028 3029 3031 3041 3042 3058 3062 3098", "to_the_nearest_spectators_Å": ["H31–H(l) 2.02", "H5–H(l) 2.23", "H33–H(l) 2.49"], "structure_Å": "Ru1 0.00 0.00 2.97; C2 1.63 -3.72 2.24; H3 2.56 -4.01 2.75; H4 1.71 -4.81 1.30; H5 0.73 -4.08 2.74; C6 1.56 -2.30 1.93; O7 0.32 -1.73 1.92; C8 2.74 -1.47 2.05; H9 3.62 -1.97 2.47; C10 2.79 -0.04 2.02; C11 4.01 0.63 2.60; H12 4.83 -0.08 2.76; H13 3.71 1.10 3.56; H14 4.40 1.49 1.98; O15 1.70 0.76 2.01; C16 0.24 3.44 5.53; H17 -0.84 3.61 5.66; H18 0.60 4.17 4.79; H19 0.75 3.63 6.48; C20 0.48 2.03 5.02; O21 -0.23 1.72 4.00; C22 1.41 1.20 5.67; H23 1.89 1.62 6.56; C24 1.73 -0.12 5.34; C25 2.69 -0.90 6.21; H26 2.18 -1.80 6.59; H27 3.06 -0.31 7.05; H28 3.54 -1.25 5.60; O29 1.29 -0.77 4.32; C30 -3.54 1.22 3.02; H31 -3.39 2.30 2.90; H32 -3.13 0.92 4.00; H33 -4.63 1.01 3.00; C34 -2.84 0.46 1.90; O35 -1.47 0.87 1.84; C36 -2.96 -1.04 2.02; H37 -4.01 -1.37 2.01; C38 -2.33 -1.69 3.15; C39 -2.86 -3.01 3.63; H40 -2.18 -3.44 4.38; H41 -2.96 -3.70 2.77; H42 -3.86 -2.89 4.08; O43 -1.40 -1.17 3.85; Ru(s) 1.66 -3.75 -0.05; Ru(s) 0.21 -1.44 -0.17; Ru(s) 2.98 -1.37 -0.11; Ru(s) 1.62 0.94 -0.13; Ru(s) -3.70 0.88 -0.08; Ru(s) -1.11 0.92 -0.16; Ru(s) -2.49 -1.46 -0.13; H(l) -3.87 4.13 2.18; H(l) -1.07 -5.29 2.23; H(l) -6.50 2.50 2.32"}}, "notes": ["In RPBE the reactant lies above the free molecule at this structure, so barriers and rates from that state mean little there."], "doubts": ["The barrier to getting through the layer from the gas has no estimate here, and may be what limits this step."], "run_times": ["a search for a fragment's layers with the learned potential PET-MAD (162 atoms): 2,599 s on 16 vCPUs (AMD EPYC).", "anneals by molecular dynamics, and relaxations with a learned potential, and not DFT (118 atoms): 104 s on one shared H100.", "relaxations with a learned potential, and not DFT (118 atoms): 1 s on one shared H100.", "rev-vdW-DF2 relaxation of a slab in our DFT code, 4 runs (118 atoms): 101 to 317 s each on 16 vCPUs (AMD EPYC, Intel Xeon).", "rev-vdW-DF2 single point on a slab in our DFT code, with a search for lower electronic states, 3 runs (118 atoms): 50 to 2,722 s each on 16 vCPUs (AMD EPYC, Intel Xeon).", "a search for a fragment's poses with the learned potential PET-MAD (143 atoms): 813 s on 16 vCPUs (AMD EPYC).", "a search for a step's saddles with the learned potential PET-MAD, 2 runs (143 to 161 atoms): 2,292 to 2,492 s each on 16 vCPUs (AMD EPYC, Intel Xeon).", "a search for a fragment's poses among spectators with the learned potential PET-MAD (161 atoms): 1,049 s on 16 vCPUs (AMD EPYC).", "rev-vdW-DF2 search for a saddle and its ends in our DFT code, with the learned potential PET-MAD choosing the steps (161 atoms): 5,107 s on 16 vCPUs (Intel Xeon).", "r²SCAN+rVV10 single point on a slab in our DFT code, with a search for lower electronic states, 2 runs (118 to 161 atoms): 401 to 923 s each on 16 vCPUs (AMD EPYC, Intel Xeon).", "optB88-vdW single point on a slab in our DFT code, with a search for lower electronic states, 2 runs (118 to 161 atoms): 131 to 271 s each on 16 vCPUs (AMD EPYC).", "RPBE single point on a slab in our DFT code, with a search for lower electronic states, 2 runs (118 to 161 atoms): 74 to 208 s each on 16 vCPUs (AMD EPYC).", "a run of our DFT code that needed more memory (161 atoms): 1,530 s on 16 vCPUs (Intel Xeon).", "rev-vdW-DF2 single point on a slab in our DFT code, with a search for lower electronic states (161 atoms): 690 s on 32 vCPUs (AMD EPYC).", "rev-vdW-DF2 force constants of an adsorbate by finite differences in our DFT code, 8 runs (161 atoms): 1,304 to 5,793 s each on 16 vCPUs (AMD EPYC, Intel Xeon)."]}